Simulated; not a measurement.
{"formula": "La8In3", "space_group": "C2/m", "property": "plasma frequency and Fermi velocity", "method": {"name": "r²SCAN", "program": "The DFT code and BoltzTraP2 26.3.1", "known_error": "In our tests on 28 metals, its plasma frequencies missed the measured ones by 13% in the median and were mostly too high, most of all in the magnets Fe and FeSn, at 1.7 and 2.6 times the measured."}, "notes": ["BoltzTraP2 interpolated the bands from 1234 irreducible k-points. The sums over the Fermi surface are at 300 K, without spin–orbit coupling. The plasma frequency is Drude's, unscreened. All electrons are taken to have one mean free path λ, which isn't calculated. Correlations that make electrons heavier are left out.", "These are the figures of the magnetic order that is given, and can change much with that order."], "caution": "The crystal's structure or ground state is in some doubt; see the notes after the results.", "values": {"plasma_frequency_eV": 1.99, "rms_fermi_velocity_1e5_m_per_s": 2.23, "resistivity_times_mean_free_path_1e-16_ohm_m2": 29.6, "lowest_plasma_frequency_eV": 1.68, "highest_plasma_frequency_eV": 2.25, "resistivity_times_mean_free_path_along_best_axis_1e-16_ohm_m2": 22.9, "resistivity_times_mean_free_path_along_worst_axis_1e-16_ohm_m2": 39.1}, "structure": {"cell": {"a": 11.587, "b": 4.82, "c": 13.151, "beta": 102.82}, "sites": [["La", "4i", 0.1925, 0, 0.2712], ["La", "4i", 0.2808, 0, 0.9184], ["La", "4i", 0.3747, 0, 0.5427], ["La", "4i", 0.4518, 0, 0.1844], ["In", "2a", 0, 0, 0], ["In", "4i", 0.0979, 0, 0.6423]], "relaxed_in": "r²SCAN", "starting_structure": "a calculated one from the Alexandria database"}, "ground_state": {"method": "r²SCAN", "program": "dft", "energy_above_hull_meV_per_atom": 33, "magnetic_order": "antiferromagnetic"}, "notes_on_the_results": {"notes": ["The plasma frequency is 2.25 eV along b, 1.99 at 14° from a and 1.68 at 14° from the normal to the ab plane, with a root mean square of 1.99. On their own k-mesh, these sums have 0.99 states per eV and atom at the Fermi level.", "The resistivity times λ is 22.9 × 10⁻¹⁶ Ω m² along b, 31.3 at 13° from a and 39.1 at 13° from the normal to the ab plane, with a harmonic mean of 29.6.", "The remaining notes are on the crystal's structure and ground state.", "DFT often gives a metal weak moments that the real one lacks, so this one's may not be real."]}, "run_times": {"this_property": ["r²SCAN single point with band energies, 8 runs (11 atoms, 288 k-points, spin-polarised): from 2.5 min (bands at 58 k-points) to 4.5 min (bands at 320 k-points) on 16 vCPUs (AMD EPYC), summing to 29 min.", "BoltzTraP2, band interpolation and Boltzmann transport, 4 runs (11 atoms): from 4 s (18 bands, 58 irreducible k-points) to 13 s (18 bands, 1,234 irreducible k-points) on 4 vCPUs (AMD EPYC), summing to 27 s.", "Together these used 7.8 vCPU-hours."]}}